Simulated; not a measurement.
{"step": "Zn(C2H5)F* → ZnF* + C2H5*", "face": "Rh(111)", "about": "Part of a network of reactions for the thermal atomic layer deposition of Rh on itself. The slab was cut from the crystal at rev-vdW-DF2's lattice (a = 3.811 Å), and is 6.6 Å thick, with its lowest 50% of atoms held. In rev-vdW-DF2's tests of this slab with Cl, CO and an adatom, a finer k-mesh than the energies' moved an energy of adsorption by up to 0.01 eV (0.6%), a wider cell (where the site was the same) by 0.04 eV (2.1%), and more held layers by 0.06 eV (3.0%), where the percentages are of those energies' mean size. The clean slab has no moment in rev-vdW-DF2, but r²SCAN+rVV10 has a magnetic state that is 3 meV an atom lower, which isn't used.", "method": "Plane-wave PAW DFT in our DFT code. rev-vdW-DF2 made the structures and vibrations, from starts that learned potentials proposed, and r²SCAN+rVV10, optB88-vdW and RPBE are single points on those structures. optB88-vdW is close kin to rev-vdW-DF2, so their agreement shows little, and RPBE has no dispersion, so it binds large fragments too weakly. A star marks what is adsorbed. Each fragment is alone in its cell on a clean face, where a film that grows is crowded and rough. Energies are electronic, with no zero-point energy unless they say so. The slab is Rh64, with its lowest 32 atoms held, in a cell of 1.01 nm² by 25 Å, with a dipole correction. Its k-mesh is 2×2 shifted for structures and 3×3 shifted for energies, which are extrapolated from a Gaussian smearing of 0.2 eV. Each energy had a search for lower electronic states. rev-vdW-DF2's also tested for a magnet, and the other methods have spin only where it found one. Wavenumbers are with the slab held still, so by the reduced mass the stretch of a bond to one of its atoms is too low, by up to about half where that atom is much the lighter. Reactants and products are each at their lowest found, and apart, from runs that aren't among those timed here. Free molecules and solids were relaxed in rev-vdW-DF2 too, in cells and meshes of their own, and each method has one cutoff for them and the slab. Atoms count as bonded within 1.22 times the sum of their covalent radii plus 0.1 Å, and hollows of different stacking aren't told apart.", "search": "The learned potential PET-MAD began 18 scans and 40 guesses with the bonds half made, and refined the lowest, which it also tried at 24 other places. Another learned potential climbed from 32 copies of the lowest tops. DFT tried 4 of the lowest paths, and a lower one may exist. Moves between sites and conformers are taken to be faster than the step. One calculator jumped between all these structures, which is the likely cause of any warning on its trajectory's energy.", "known_errors": ["Against 15 barriers of small molecules on Ru, Rh, Ir and NiAl, derived from measurements (three are those of functionals that match molecular beams, one of them RPBE), the mean absolute error was 0.41 eV (46% of the mean size) in rev-vdW-DF2, 0.50 (55%) in r²SCAN+rVV10, 0.35 (39%) in optB88-vdW and 0.16 (18%) in RPBE. On average rev-vdW-DF2 put the 7 from the gas 0.56 eV (77%) too low, the 5 splittings on the surface 0.29 eV (31%) too low and the 3 recombinations 0.28 eV (22%) too high. In rev-vdW-DF2, 29 differences between them of over 0.2 eV (0.87 on average) were 58% off, and 86% had the right sign. So rev-vdW-DF2 missed our pass mark (0.2 eV and 25%, with differences under 50% off and 85% right in sign). RPBE met it. Trends between faces are barely tested. No measured case had a halogen, a precursor or a large ligand, or was on Mo or a silicide.", "In all 26 whole reactions that were checked against tabulated enthalpies (of metal halides, carbonyls and RuO₄), all four methods put the way from the gaseous precursor to the film too far uphill, by a mean 1.6 to 1.9 eV a molecule (47% to 57% of the mean size). Their spread doesn't show this error, and how it's shared among the steps is unknown.", "A random 162 steps were searched again on PET-MAD alone, about three times as hard and from another seed. In rev-vdW-DF2 its top was over 0.1 eV lower (about 14% of a typical barrier) in 24, and that much higher in 11. Only 10 of the lower ones were converged saddles that lead to the products, and those were at most 0.5 eV lower.", "As a test of the program alone, VASP made r²SCAN+rVV10 single points on the same structures for 1099 steps of smaller fragments without spin. Its barriers differed from our DFT code's by a mean 0.004 eV (0.6% of their mean size), and by at most 0.03."], "outcome": "The top is a saddle that was converged on DFT's forces, with a negative curvature along its mode. DFT relaxations from its two sides gave the structures before and after it. Those could stop at 0.05 eV/Å, so either may be a shelf and no true minimum. The saddle's mode hardly changes the reacting Zn–C distance, so it's mainly another motion, such as a turn, a slide or an approach to the slab.", "top_above_the_reactants_eV": {"rev-vdW-DF2": 0.25, "r²SCAN+rVV10": 0.22, "optB88-vdW": 0.28, "RPBE": 0.34, "range": "0.12 eV, 44% of their mean size (0.06 eV without RPBE)"}, "top_above_the_free_molecule_eV": {"rev-vdW-DF2": -1.05, "r²SCAN+rVV10": -1.5, "optB88-vdW": -1.1, "RPBE": 0.02, "range": "1.52 eV, 166% of their mean size (0.45 eV without RPBE)", "signs": "too near zero to tell"}, "reaction_energy_eV": {"rev-vdW-DF2": -0.57, "r²SCAN+rVV10": -0.51, "optB88-vdW": -0.53, "RPBE": -0.54, "range": "0.06 eV, 11% of their mean size (0.06 eV without RPBE)", "signs": "agree"}, "rates": {"about": "By transition-state theory, at kT/h over the highest in free energy of the top and the two sides, with no tunnelling, diffusion or count of equivalent paths. Where two fragments meet, a constant is per site, and is to be multiplied by both coverages. The adsorbate's atoms vibrate harmonically on a rigid slab, with imaginary modes and those under 50 cm⁻¹ raised to that, which understates the entropy of what is loosely bound.", "°C": [200, 300, 400], "forward": {"rev-vdW-DF2_zero_point_change_to_the_top_eV": -0.02, "rev-vdW-DF2_prefactor_over_the_top_at_300_°C_per_s": "2.0e+12", "log10_rate_constant_per_s": {"rev-vdW-DF2": [9.9, 10.3, 10.6], "r²SCAN+rVV10": [10.2, 10.6, 10.9], "optB88-vdW": [9.6, 10.1, 10.4], "RPBE": [8.9, 9.5, 9.9], "range": [1.3, 1.1, 1.0], "range_without_RPBE": [0.6, 0.5, 0.5]}}, "backward": {"rev-vdW-DF2_zero_point_change_to_the_top_eV": -0.01, "rev-vdW-DF2_prefactor_over_the_top_at_300_°C_per_s": "8.3e+11", "log10_rate_constant_per_s": {"rev-vdW-DF2": [3.3, 4.8, 5.9], "r²SCAN+rVV10": [4.2, 5.6, 6.5], "optB88-vdW": [3.4, 4.9, 6.0], "RPBE": [2.6, 4.3, 5.4], "range": [1.6, 1.3, 1.1], "range_without_RPBE": [0.9, 0.8, 0.6]}}, "from_the_gas": {"about": "Of an ideal gas that is trapped at every collision, and then either leaves or takes this step, on 15 sites a nm².", "collisions_per_site_and_s_at_10_Pa": [7600.0, 6900.0, 6400.0], "log10_chance_per_collision": {"rev-vdW-DF2": [0.0, 0.0, 0.0], "r²SCAN+rVV10": [0.0, 0.0, 0.0], "optB88-vdW": [0.0, 0.0, 0.0], "RPBE": [-4.2, -4.0, -3.9], "range": [4.2, 4.0, 3.9], "range_without_RPBE": [0.0, 0.0, 0.0]}}}, "in_rev-vdW-DF2": {"apart": {"Zn(C2H5)F*": "Zn to 3 Rh; F to 1 Rh", "ZnF*": "Zn to 3 Rh", "C2H5*": "C to 1 Rh"}, "along_the_path": {"before": {"eV_against_the_top_on_the_structures_mesh": -0.21, "parting_Zn1–C2_Å": 1.98, "bonded": "Zn to 3 Rh; F to 1 Rh"}, "top": {"eV_against_the_top_on_the_structures_mesh": 0.0, "parting_Zn1–C2_Å": 2.03, "bonded": "Zn to 3 Rh"}, "after": {"eV_against_the_top_on_the_structures_mesh": -0.9, "parting_Zn1–C2_Å": 4.16, "bonded": "Zn to 3 Rh; C to 2 Rh; H to 1 Rh"}}, "at_the_top": {"bonds_to_the_slab_Å": {"Zn1–Rh(s)": [2.61, 2.61, 2.65]}, "own_bonds_Å": {"Zn1–C2": 2.03, "C2–H3": 1.11, "C2–H4": 1.1, "C2–C5": 1.52, "C5–H6": 1.1, "C5–H7": 1.1, "C5–H8": 1.1, "Zn1–F9": 1.86}, "bader_charge_e": -0.05, "bader_charges_e": {"Zn1": 0.84, "C2": -0.3, "H3": 0.02, "H4": 0.03, "C5": 0.03, "H6": 0.0, "H7": 0.0, "H8": 0.01, "F9": -0.69}, "work_function_eV": {"clean": 5.43, "with_it": 5.07}, "d_band_centre_of_the_bonded_atoms_when_clean_eV": -1.77, "largest_move_of_a_slab_atom_Å": 0.15, "wavenumbers_cm-1": "59i 46 68 70 84 95 115 132 195 227 380 476 504 868 926 985 1102 1176 1347 1359 1421 1429 2802 2891 2930 2948 2994", "structure_Å": "Zn1 0.00 0.00 2.08; C2 -1.72 -0.85 2.74; H3 -2.34 -1.56 2.14; H4 -1.20 -1.51 3.46; C5 -2.60 0.21 3.39; H6 -2.03 0.87 4.07; H7 -3.08 0.86 2.64; H8 -3.41 -0.26 3.97; F9 1.58 0.90 2.46; Rh(s) 1.16 -0.96 -0.04; Rh(s) -0.25 1.49 -0.05; Rh(s) -1.56 -0.90 0.15"}}, "notes": ["No barrier was sought between the gas and its adsorbed state."], "run_times": ["a search for a fragment's poses with the learned potential PET-MAD (73 atoms): 488 s on 16 vCPUs (AMD EPYC).", "a search for a step's saddles with the learned potential PET-MAD (73 atoms): 1,495 s on 16 vCPUs (Intel Xeon).", "rev-vdW-DF2 search for a saddle and its ends in our DFT code, with the learned potential PET-MAD choosing the steps, 2 runs (73 atoms): 620 to 811 s each on 16 vCPUs (AMD EPYC).", "rev-vdW-DF2 relaxation of a slab in our DFT code (64 atoms): 27 s on 16 vCPUs (AMD EPYC).", "rev-vdW-DF2 single point on a slab in our DFT code, with a search for lower electronic states, 3 runs (64 to 73 atoms): 18 to 313 s each on 16 vCPUs (AMD EPYC).", "r²SCAN+rVV10 single point on a slab in our DFT code, with a search for lower electronic states, 2 runs (64 to 73 atoms): 101 to 190 s each on 16 vCPUs (AMD EPYC).", "optB88-vdW single point on a slab in our DFT code, with a search for lower electronic states, 2 runs (64 to 73 atoms): 40 to 92 s each on 16 vCPUs (AMD EPYC, Intel Xeon).", "RPBE single point on a slab in our DFT code, with a search for lower electronic states, 2 runs (64 to 73 atoms): 29 to 100 s each on 16 vCPUs (AMD EPYC, Intel Xeon).", "searches for saddles and their ends with a learned potential, and not DFT (73 atoms): 18 s on one shared H100.", "rev-vdW-DF2 force constants of an adsorbate by finite differences in our DFT code, 2 runs (73 atoms): 341 to 761 s each on 16 vCPUs (AMD EPYC, Intel Xeon)."]}